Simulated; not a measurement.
{"formula": "Ca3AsCl3", "space_group": "Pm-3m", "property": "point defect", "of": {"defect": "As on Cl's site"}, "method": {"name": "DD-RSH-CAM supercell at one k-point, with the atoms held where r²SCAN+rVV10 left them after a search in PBEsol, and corrected for its size", "program": "VASP 6.6.1, with our DFT code for the band gap and the permittivities, and pydefect 0.10.1 for the correction", "known_error": "This sort of defect wasn't checked systematically, but donors' levels deeper than 0.1 eV were 0.4 eV from measured ones on average, and anion vacancies' 0.2 eV."}, "notes": ["Charges from +2 to −2 were calculated, in a supercell of 56 atoms whose images lie 11.4 Å apart. There, at one k-point, VASP relaxed 16 defect structures with PBEsol, and then, with r²SCAN+rVV10, the best at each charge that the defect held. A relaxation stops, often at its first step in the second functional, once it is predicted to gain under 4 meV more in the first or 8 meV in the second, and that gain is counted. One that runs out of steps may have up to 50 meV left. The size correction (after Kumagai and Oba) uses a static permittivity of 9.4.", "Each charge's spin was chosen in PBEsol, at a k-point that splits degenerate levels, so a higher one may be the true one. Only the nearest neighbours are listed, so longer bonds may be left out.", "The remaining notes are on the crystal's structure and ground state.", "The gap in r²SCAN+rVV10 is typically 20 to 30% too narrow, by our tests."], "values": {"host_band_gap_eV": 3.67, "stable_charges": [1, 0, -1, -2], "transition_levels": [{"charges": "+1/0", "above_valence_band_eV": 0.99, "below_conduction_band_eV": 2.68}, {"charges": "0/-1", "above_valence_band_eV": 1.31, "below_conduction_band_eV": 2.36}, {"charges": "-1/-2", "above_valence_band_eV": 2.73, "below_conduction_band_eV": 0.94}]}, "structure": {"cell": {"a": 5.716}, "sites": [["Ca", "3c", 0, 0.5, 0.5], ["As", "1b", 0.5, 0.5, 0.5], ["Cl", "3d", 0.5, 0, 0]], "relaxed_in": "r²SCAN+rVV10", "starting_structure": "a calculated one from the Materials Project"}, "ground_state": {"method": "r²SCAN+rVV10", "program": "our DFT code", "energy_above_hull_meV_per_atom": 0, "magnetic_order": "none"}, "notes_on_the_results": {"notes": ["VASP then ran DD-RSH-CAM on five of the defect's structures and on the perfect cell, with the atoms held. Those are the states that were stable in r²SCAN or might become so, and the hybrid hasn't tested any other charge. The valence-band top is the perfect cell's highest level, moved by r²SCAN's step from its k-point to the true top, and the gap of 3.7 eV is DD-RSH-CAM's by our DFT code. DD-RSH-CAM's share of exact exchange falls from 100% at short range to 24% at long range, which is the inverse of the crystal's electronic permittivity, and is half way between at 0.4 Å.", "As the Fermi level rises through the gap, the defect's charge goes from +1 to 0, then −1, then −2. (+1/0) lies 0.99 eV above the valence-band top and 2.68 eV below the conduction-band bottom. (0/−1) lies 1.31 eV above the valence-band top and 2.36 eV below the conduction-band bottom. (−1/−2) lies 2.73 eV above the valence-band top and 0.94 eV below the conduction-band bottom.", "Counting from the valence-band top, the study from r²SCAN+rVV10's energies, in HSE06's gap of 2.7 eV, has (+1/0) at 0.40 eV; (0/−1) at 0.82 eV; (−1/−2) at 1.96 eV. That puts (+1/0) 2.33 eV, (0/−1) 1.91 eV and (−1/−2) 0.77 eV below HSE06's conduction-band bottom.", "At a charge of −2, it has 4 Ca at 2.75 Å, where Cl had 4 Ca at 2.86 Å. At a charge of −1, with one unpaired electron and 92% of the atoms' spin on one As, it has 4 Ca at 2.85 Å, where Cl had 4 Ca at 2.86 Å. At a charge of 0, with two unpaired electrons and 74% of the atoms' spin on one As, it has 4 Ca at 2.93 Å, where Cl had 4 Ca at 2.86 Å. At a charge of +1, with one unpaired electron and 84% of the atoms' spin on one As, it has 1 As at 2.50 Å and 2 Ca at 2.81 Å, where Cl had 4 Ca at 2.86 Å, and lies 1.0 Å off the site."]}, "run_times": {"this_property": ["Our DFT code, r²SCAN DFPT permittivity and Born charges with their ground state (7 atoms, 5×5×5 k-mesh, 6×6×6 k-mesh for the field's response in a reduced basis): 2.2 min on 4 vCPUs (Intel Xeon).", "Our DFT code, RPA@r²SCAN dielectric matrix at one q-point with its ground state (7 atoms, 4 k-points, 779 empty bands, 150 eV screening cutoff): 16 s on 16 vCPUs (AMD EPYC).", "Our DFT code, DD-RSH-CAM single point (7 atoms, 54 k-points): 12 s on 16 vCPUs (AMD EPYC).", "Our DFT code, r²SCAN single point, 2 runs (7 atoms): 3 s (54 k-points) and 5 s (256 k-points) on 4 vCPUs (Intel Xeon).", "Our DFT code, r²SCAN single point with band energies, 3 runs (7 atoms): from 3 s (54 k-points, bands at 3 k-points) to 6 s (54 k-points, bands at 36 k-points) on 4 vCPUs (Intel Xeon), summing to 13 s.", "Our DFT code, HSE06 single point (7 atoms, 54 k-points): 40 s on 16 vCPUs (Intel Xeon).", "Our DFT code, r²SCAN DFPT Γ-point phonons, permittivity and Born charges with their ground state (7 atoms, 5×5×5 k-mesh, 6×6×6 k-mesh for the field's response in a reduced basis): 52 s on 16 vCPUs (Intel Xeon).", "pydefect, finite-size charge corrections, 20 runs: 2 to 3 s each on 4 vCPUs (AMD EPYC), summing to 45 s.", "Its runs, timed or not, include those on the perfect crystal, and the semilocal search for the defect's structures."]}}